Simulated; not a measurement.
{"formula": "GeSi", "crystal": "ordered SiGe", "space_group": "F-43m", "property": "how much a point defect lowers the lattice thermal conductivity", "of": {"defect": "La on Si's site", "site": "4c (0.25, 0.25, 0.25)", "charge": -1, "unpaired_electrons": 0, "masses_amu": {"La": 138.9, "Si": 28.1}, "1e20_per_cm3_as_percent_of_the_atoms": 0.21}, "method": {"programs": "VASP 6.6.1, with our own scripts for the relaxations and force constants", "steps": ["The defect's spin and starting structure were taken from a separate search of ours in VASP, among several structures. By that search's energies in r²SCAN, set against HSE06's band edges, this is its stable charge for Fermi levels from 0.6 to 1.09 eV above the valence-band top, in a gap of 1.09 eV.", "The aim was to relax it in r²SCAN in supercells of 64 and 216 sites, and in HSE06 and PBEsol in 64, in a uniform background charge, and to take its force constants from moving the nearby atoms by ±0.02 Å, for its scattering of phonons. The runs have a cutoff of 420 eV and one k-point, away from Γ, but for r²SCAN's relaxation in the small supercell, which has 4 symmetric ones."], "sites_in_the_supercells": {"small": 64, "large": 216}}, "no_result": "Its force constants in r²SCAN, in the small supercell, leave one distortion unstable, but relaxing along that gained under 1 meV. So either its well is too flat for these force constants to resolve, or the single k-point has softened it, and no harmonic scattering rates can be given.", "structure": {"host": {"cell_in_Å": {"r²SCAN": {"a": 5.553}, "HSE06": {"a": 5.546}, "PBEsol": {"a": 5.56}}, "sites_in_r²SCAN": [["Ge", "4a", 0.0, 0.0, 0.0], ["Si", "4c", 0.25, 0.25, 0.25]], "starting_structure": "a calculated one from the Materials Project"}}, "notes": ["VASP prints its BRMIX warning once in a charged cell's first, rough run, since that starts from neutral atoms' density. That one is harmless."], "run_times": ["r²SCAN relaxation in VASP, 2 runs (64 atoms): 477 to 1,007 s each on 32 vCPUs (AMD EPYC).", "r²SCAN relaxation in VASP, 2 runs (64 atoms): 71 to 87 s each on 16 vCPUs (AMD EPYC, Intel Xeon).", "r²SCAN force constants in VASP, 2 runs (64 atoms): 1,690 to 2,396 s each on 16 vCPUs (AMD EPYC, Intel Xeon).", "the change in the force constants, and the supercell's stability, 2 runs: 2 to 3 s each on 4 vCPUs (AMD EPYC, Intel Xeon)."]}